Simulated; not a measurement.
{"formula": "Ba10TiRu4O20", "space_group": "Fmm2", "property": "Mössbauer parameters", "of": {"nucleus": "99Ru"}, "method": {"name": "r²SCAN", "program": "dft", "known_error": "In our tests its isomer shifts missed 11 measured ones by 0.06 mm/s on average, of a range of 1.9."}, "notes": ["The parameters are for atoms at rest. Velocities are for the γ ray of 89.4 keV. The coupling is eQVzz, for the excited level's tabulated quadrupole moment Q of +231 mb (Stone, IAEA, INDC(NDS)-0833, 2021). A site's number counts its element's sites in the structure's order.", "The hyperfine field rests on the calculated magnetic order, leaves out its orbital and dipolar parts, which can be as large, and isn't given as a value. In our tests on two oxides, with parallel spins, it was 0.9 and 2.9 times the measured one.", "The isomer shift is against Ru metal, from the density at the nucleus by a straight line that is fitted to the measured shifts of 11 sites. Four of those are complex ions, which we calculated in salts of our own choice. We haven't compared this nucleus's calculated couplings with measured ones.", "The gradients are those of the magnetic state, whose order, uneven filling of the orbitals or slight distortion can give a site a gradient or an asymmetry that the structure's symmetry forbids.", "The gradient at Ru depends on how its open d shell is filled, which spin–orbit coupling, left out here, can change. In our tests on four salts of Fe with nearly degenerate d orbitals, the splittings were mostly 1.6 to 3 times too large.", "The remaining notes are on the crystal's structure and ground state.", "Without a U, r²SCAN can turn an insulating oxide or halide with moments into a metal.", "r²SCAN can give a metal moments that are too large, or that the real one lacks, and can choose the wrong order."], "caution": "The crystal's structure or ground state is in some doubt; see the notes after the results.", "values": {"sites": {"Ru1": {"isomer_shift_mm_per_s": -0.37, "quadrupole_coupling_mm_per_s": -0.5, "Vzz_1e21_V_per_m2": -6.41, "asymmetry": 0.02, "Vzz_axis": "along b (towards a neighbouring O)", "contact_hyperfine_field_T": null}, "Ru2": {"isomer_shift_mm_per_s": -0.37, "quadrupole_coupling_mm_per_s": -0.49, "Vzz_1e21_V_per_m2": -6.26, "asymmetry": 0.03, "Vzz_axis": "along b (towards a neighbouring O)", "contact_hyperfine_field_T": null}}, "mean_isomer_shift_mm_per_s": -0.37}, "structure": {"cell": {"a": 5.665, "b": 66.836, "c": 5.667}, "sites": [["Ba", "8c", 0, 0.0289, 0.0019], ["Ba", "8c", 0, 0.0709, 0.4999], ["Ba", "8c", 0, 0.129, 0.5], ["Ba", "8c", 0, 0.171, 1], ["Ba", "8c", 0, 0.229, 1], ["Ti", "4a", 0, 0, 0.5107], ["Ru", "8c", 0, 0.1, 1], ["Ru", "8c", 0, 0.2, 0.5], ["O", "8c", 0, 0.0296, 0.4933], ["O", "8c", 0, 0.0694, 1], ["O", "8c", 0, 0.1306, 1], ["O", "8c", 0, 0.1694, 0.5], ["O", "8c", 0, 0.2306, 0.5], ["O", "8d", 0.247, 0, 0.7425], ["O", "16e", 0.25, 0.0999, 0.25], ["O", "16e", 0.25, 0.2, 0.25]], "relaxed_in": "r²SCAN", "starting_structure": "a guess, made by putting other elements into another crystal's structure, and relaxing or resizing it with learned potentials"}, "ground_state": {"method": "r²SCAN", "program": "dft", "energy_above_hull_meV_per_atom": 3, "magnetic_order": "ferromagnetic", "kind_of_order_is_decided_in_this_method": false}, "notes_on_the_results": {"notes": ["At Ru1 the calculation gives a contact hyperfine field of −36.0 T, counted as positive along the crystal's net spin moment.", "At Ru2 the calculation gives a contact hyperfine field of −35.9 T, counted as positive along the crystal's net spin moment.", "By Löwdin's projections, Ru1's d orbitals hold 6.27 electrons, and dxy + dx²−y² − (dxz + dyz)/2 − dz² is −0.07, with z along the axis of Vzz; Ru2's d orbitals hold 6.27 electrons, and dxy + dx²−y² − (dxz + dyz)/2 − dz² is −0.07, with z along the axis of Vzz. These counts move charge from anions to cations, so they compare only between sites with like neighbours, and to about 0.03 electron. A positive imbalance makes Vzz more positive, but uneven p orbitals, which aren't counted, often outweigh it.", "The remaining notes are on the crystal's structure and ground state.", "The magnetic order is undecided, since the lowest states are too close to rank with confidence.", "The ground state leaves out spin–orbit coupling, which is strong on Ru, and can change or remove the moments, and with them the order and any gap."]}, "run_times": {"this_property": ["r²SCAN single point with electric field gradients, 2 runs (35 atoms, spin-polarised): 2.9 min (99 k-points) and 5.5 min (180 k-points) on 16 vCPUs (AMD EPYC).", "r²SCAN single point (35 atoms, 392 k-points, spin-polarised): 9.1 min on 16 vCPUs (AMD EPYC).", "Together these used 4.7 vCPU-hours."]}}